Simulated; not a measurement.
{"material": "amorphous Si₅₀Mg₃₂B₁₈ oxynitride with 6% N", "family": "silicate glasses and oxynitrides", "design": {"base": "Si", "second": "B", "second_percent": 18, "third": "Mg", "third_percent": 32, "fourth": null, "fourth_percent": 0, "nitrogen": 6}, "nominal_atomic_percent": {"B": 7.08, "Mg": 12.58, "N": 3.64, "O": 57.05, "Si": 19.66}, "method": "One cell of this glass, which learned potentials quenched from the melt and DFT then relaxed. One cell's values scatter about the glass's. Springs kept the hot anions from pairing. So fast a quench leaves more disorder than a real glass has, and the composition may really crystallise or unmix. VASP then calculated the cells in r²SCAN+rVV10 at one k-point, without spin. A cell counts as relaxed if no force is over 0.15 eV/Å. A learned potential proposes how the ions follow a strain or a field, and directions in which it slides are pinned. That can leave one cell's modulus a fifth too high. The moduli are Voigt's averages, an upper bound. Neighbours are counted within 1.32 times the cation's usual distance to its three nearest anions, and their means are over the cations. The mean bond length averages each kind of bond's median. The formation energy is from the elements' crystals and molecules, whose runs had their own cutoff and k-meshes, with no correction. The electrons' responses are plain r²SCAN's. The spectrum is of independent electrons on a finer mesh, with the empty bands raised by HSE06's shift. Tauc's line is fitted where α is 30,000 to 200,000 per cm, and no gap is given where it ends well below the cells' lowest transitions. The index is at 633 nm, from ε∞ in a finite field, with that spectrum's dispersion.", "check_against_measurements": {"summary": "Against measurements on dense films and bulk glasses of oxides and oxynitrides, this method's mean error, and its root-mean-square error in a change, were: density 1% low and 5% (45 cases); Young's modulus 18% low and 21% (29 cases); index 1% high and 3% (34 cases); dielectric constant κ 3% low and 37% (76 cases); Tauc gap 13% low and 23% (31 cases, and 1 with no value). Over amorphous materials of all sorts, they were 1% high and 2% for 50 bond lengths, and 1% high and 13% for 53 coordination numbers. No formation energy or thermal conductivity was compared.", "properties": {"density": {"bar": "met", "least_change_taken_as_resolved": "12%"}, "Young's modulus": {"bar": "missed, with an error in a change of 21% (23% among films), against a bar of 11% and 64% for predicting no change", "least_change_taken_as_resolved": "26%"}, "refractive index": {"bar": "missed, with an error in a change of 4.1% among films, against a bar of 3.5% and 19% for predicting no change", "least_change_taken_as_resolved": "7%"}, "dielectric constant κ": {"bar": "missed, with an error in a change of 37% (45% among films), against a bar of 15% and 90% for predicting no change", "least_change_taken_as_resolved": "57%"}, "Tauc gap": {"bar": "missed, with an error in a change of 23%, against a bar of 9% and 39% for predicting no change", "least_change_taken_as_resolved": "26%"}, "mean bond length": {"bar": "missed, with an error in a change of 2.7% among films, against a bar of 2% and 22% for predicting no change", "least_change_taken_as_resolved": "4%"}, "mean coordination number": {"bar": "missed, with an error in a change of 13% (15% among films), against a bar of 10% and 69% for predicting no change", "least_change_taken_as_resolved": "17%"}}}, "atoms_in_the_cell": {"B": 6, "Mg": 13, "N": 4, "O": 56, "Si": 20}, "density_g_per_cm3": 2.493, "youngs_modulus_gpa": 79.81, "mean_coordination": 4.051, "mean_bond_length_angstrom": 1.745, "formation_energy_ev_per_atom": -2.765, "static_dielectric_constant": 5.759, "refractive_index": 1.561, "tauc_gap_ev": 6.144, "bulk_modulus_gpa": 57.367, "shear_modulus_gpa": 31.468, "electronic_dielectric_constant": 2.405, "hse06_gap_between_levels_at_gamma_ev": 4.815, "failures": [], "structure_from_the_learned_potential": {"cubic_cell_side_angstrom": 10.864, "positions_angstrom": {"B": [[1.706, 10.103, 0.069], [2.221, 3.406, 0.126], [10.699, 8.179, 3.543], [8.575, 4.769, 8.211], [3.076, 6.276, 1.805], [9.513, 8.887, 7.366]], "Mg": [[3.98, 3.206, 2.635], [2.529, 4.805, 7.962], [1.73, 7.804, 7.36], [1.016, 3.704, 2.669], [4.156, 9.432, 5.244], [2.074, 9.127, 2.853], [7.719, 10.479, 5.356], [10.365, 3.884, 10.353], [10.609, 10.304, 5.04], [3.574, 0.819, 0.814], [9.665, 0.615, 10.643], [9.814, 7.096, 9.086], [3.17, 6.069, 4.145]], "N": [[8.011, 3.099, 5.281], [8.296, 8.395, 8.158], [5.89, 10.085, 8.433], [5.156, 3.314, 4.589]], "O": [[2.03, 8.823, 10.238], [5.785, 7.472, 7.581], [8.887, 3.738, 0.659], [3.585, 5.153, 2.415], [7.265, 3.054, 2.736], [9.025, 10.552, 3.845], [10.752, 1.981, 9.858], [3.549, 8.837, 7.176], [9.571, 7.474, 3.804], [10.07, 4.95, 5.505], [10.685, 8.26, 7.688], [9.89, 1.904, 6.783], [4.546, 7.591, 4.288], [7.992, 5.463, 4.011], [3.131, 1.874, 5.606], [4.897, 10.374, 0.338], [10.068, 7.53, 10.86], [7.685, 7.5, 5.703], [2.545, 7.231, 2.615], [9.209, 1.379, 1.753], [8.358, 10.783, 9.511], [5.225, 9.784, 3.392], [3.884, 4.136, 6.868], [2.271, 10.263, 1.334], [5.8, 10.243, 5.931], [1.499, 4.854, 4.167], [6.607, 1.044, 4.197], [5.161, 7.956, 1.5], [5.105, 1.785, 7.121], [9.019, 9.683, 1.281], [2.733, 10.49, 4.254], [7.499, 1.012, 6.941], [2.101, 3.199, 9.524], [3.086, 6.414, 0.423], [2.149, 2.184, 3.173], [1.067, 3.577, 6.557], [3.262, 2.848, 0.728], [8.214, 3.445, 8.029], [0.667, 8.695, 4.468], [7.037, 7.828, 3.241], [2.152, 0.486, 10.122], [1.608, 6.084, 6.414], [1.391, 1.291, 7.767], [7.022, 0.033, 1.953], [4.436, 8.14, 9.73], [9.768, 3.597, 3.2], [1.122, 3.987, 0.71], [7.77, 5.731, 7.635], [6.86, 8.653, 10.425], [2.393, 6.624, 8.829], [4.687, 1.371, 2.394], [0.79, 1.131, 5.184], [9.344, 9.796, 6.391], [0.217, 10.094, 0.085], [0.197, 8.493, 2.242], [9.675, 5.124, 8.923]], "Si": [[4.86, 8.709, 8.122], [10.321, 8.823, 0.816], [5.94, 0.413, 7.173], [2.328, 1.18, 4.405], [8.715, 2.976, 1.998], [8.575, 10.808, 2.328], [0.844, 4.932, 5.615], [7.415, 9.582, 9.186], [5.779, 0.377, 2.907], [8.074, 7.061, 4.194], [8.977, 4.285, 4.519], [0.61, 2.015, 6.574], [8.358, 2.402, 6.809], [6.652, 2.716, 4.249], [1.384, 1.674, 9.341], [4.368, 2.874, 6.047], [2.859, 7.471, 10.108], [7.351, 7.248, 7.273], [5.458, 8.179, 3.088], [5.382, 8.915, 0.186]]}}, "structure_relaxed_by_dft": {"cubic_cell_side_angstrom": 10.806, "positions_angstrom": {"B": [[1.675, 10.08, 0.091], [2.255, 3.422, 0.099], [10.674, 8.118, 3.536], [8.526, 4.739, 8.162], [3.069, 6.25, 1.842], [9.444, 8.872, 7.331]], "Mg": [[3.99, 3.201, 2.603], [2.498, 4.796, 7.928], [1.696, 7.785, 7.306], [1.012, 3.699, 2.631], [4.128, 9.36, 5.227], [2.08, 9.088, 2.859], [7.656, 10.419, 5.328], [10.336, 3.906, 10.276], [10.54, 10.262, 5.004], [3.535, 0.834, 0.825], [9.625, 0.665, 10.545], [9.761, 7.068, 9.02], [3.216, 5.982, 4.192]], "N": [[7.975, 3.057, 5.246], [8.227, 8.367, 8.116], [5.817, 10.05, 8.423], [5.134, 3.32, 4.541]], "O": [[2.022, 8.806, 10.219], [5.726, 7.441, 7.534], [8.857, 3.687, 0.618], [3.602, 5.125, 2.425], [7.238, 3.0, 2.699], [8.964, 10.483, 3.818], [10.712, 2.016, 9.753], [3.492, 8.8, 7.148], [9.56, 7.393, 3.797], [10.005, 4.923, 5.471], [10.622, 8.248, 7.656], [9.845, 1.87, 6.759], [4.576, 7.501, 4.319], [7.945, 5.41, 3.946], [3.096, 1.916, 5.555], [4.826, 10.276, 0.397], [10.08, 7.436, 10.795], [7.66, 7.437, 5.671], [2.566, 7.2, 2.679], [9.18, 1.33, 1.707], [8.294, 10.743, 9.478], [5.183, 9.7, 3.376], [3.851, 4.187, 6.786], [2.209, 10.261, 1.367], [5.744, 10.179, 5.92], [1.506, 4.804, 4.145], [6.553, 1.013, 4.181], [5.131, 7.851, 1.508], [5.056, 1.807, 7.079], [8.935, 9.526, 1.301], [2.736, 10.443, 4.238], [7.439, 0.999, 6.917], [2.131, 3.212, 9.429], [3.028, 6.395, 0.458], [2.143, 2.181, 3.105], [1.058, 3.567, 6.545], [3.301, 2.863, 0.689], [8.159, 3.415, 8.0], [0.687, 8.66, 4.467], [7.036, 7.807, 3.216], [2.145, 0.513, 10.079], [1.582, 6.069, 6.382], [1.42, 1.257, 7.697], [6.973, 0.027, 1.92], [4.393, 8.075, 9.688], [9.733, 3.552, 3.163], [1.146, 3.988, 0.682], [7.692, 5.692, 7.618], [6.809, 8.588, 10.38], [2.325, 6.598, 8.797], [4.641, 1.357, 2.392], [0.778, 1.146, 5.116], [9.274, 9.778, 6.354], [0.18, 10.052, 0.084], [0.229, 8.431, 2.231], [9.653, 5.103, 8.833]], "Si": [[4.805, 8.671, 8.09], [10.271, 8.745, 0.814], [5.879, 0.425, 7.154], [2.323, 1.193, 4.352], [8.683, 2.927, 1.96], [8.524, 10.709, 2.293], [0.835, 4.909, 5.584], [7.352, 9.54, 9.153], [5.731, 0.35, 2.881], [8.053, 7.004, 4.162], [8.929, 4.24, 4.478], [0.618, 2.001, 6.525], [8.314, 2.373, 6.781], [6.615, 2.685, 4.214], [1.404, 1.69, 9.26], [4.343, 2.904, 5.995], [2.809, 7.435, 10.074], [7.294, 7.208, 7.236], [5.443, 8.097, 3.089], [5.335, 8.827, 0.208]]}}, "run_times": ["melt and quench on the learned potential PET-MAD-S 1.6 (with VASP's single points, to correct its pressure), 6 runs (97 to 104 atoms): 5,270 to 7,382 s each on 4 vCPUs (AMD EPYC).", "r²SCAN+rVV10 relaxation in VASP, 6 runs (97 to 104 atoms): 230 to 610 s each on 16 vCPUs (AMD EPYC).", "r²SCAN response to a field in VASP, 4 runs (97 to 99 atoms): 897 to 1,469 s each on 16 vCPUs (AMD EPYC).", "r²SCAN+rVV10 force constants in VASP, 4 runs (97 to 99 atoms): 308 to 600 s each on 16 vCPUs (AMD EPYC, Intel Xeon).", "r²SCAN+rVV10 elastic constants in VASP, 6 runs (97 to 104 atoms): 604 to 1,084 s each on 16 vCPUs (AMD EPYC, Intel Xeon).", "HSE06 levels in VASP, 4 runs (97 to 99 atoms): 82 to 151 s each on 16 vCPUs (AMD EPYC, Intel Xeon).", "r²SCAN optical spectrum in VASP, 4 runs (97 to 99 atoms): 437 to 577 s each on 16 vCPUs (AMD EPYC).", "r²SCAN response to a field in VASP (again, by damped steps, as the Born charges had missed their sum rule) (99 atoms): 2,113 s on 16 vCPUs (AMD EPYC)."]}